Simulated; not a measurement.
{"what": "Modifying a surface, as before an etch: H replaced by Br, on Si₀.₅Ge₀.₅(100)-(2×1), with one H on each dimer atom", "coverage": "2 exchanges in the cell, which is 1.6 per nm², or 1/4 for each (1×1) cell of the unreconstructed face", "series": "The coverage changes, through 1, 2, 4, 6 and 8 in the cell.", "method": "Plane-wave PAW DFT in our DFT code, with a smooth cutoff centred on 570 eV, a Γ-centred 3×3 mesh, a dipole correction, and Gaussian smearing of 0.02 eV, extrapolated to zero. Slabs and gases were relaxed in r²SCAN+rVV10. RPBE, rev-vdW-DF2 and HSE06 are single points on the r²SCAN+rVV10 structures and lattice, and of those only rev-vdW-DF2 has dispersion. The cell keeps the untreated lattice, so a modified layer can be strained. Energies have no zero-point, thermal or spin–orbit terms, and none is a barrier. Each slab's energy had a search for lower electronic states, spin-polarised ones included (a lighter one in HSE06). Each gas is the lowest of a few shapes, in each functional's own lowest spin, which needn't be the measured ground state.", "starting_surface": "Ge₂₈H₂₄Si₂₈, over 122.5 Å². The slab was cut from the bulk crystal, with 7 atomic layers and an H-capped back. The lowest 2 layers and their H are held. The alloy is one random arrangement, with each layer half Ge and every dimer Si–Ge, whereas Ge gathers at a real face.", "search": "Basin hopping with short anneals, on the learned potentials PET-MAD-XS and PET-MAD-S (1.6), which have no spin, tried 5,139 structures, with the added atoms on the surface, in its bonds and beneath it. The lowest structures with other added elements were also tried here, first on a learned potential. The surface's own atoms could move, but none was added or lost beyond the exchange, which fixes only the net composition. A structure didn't count if a molecule had come off (but for a hydride that hydrogen bonds hold), if two like added atoms had bonded, if one lay among the held atoms, or if it stood over 6 Å above the starting top. Nor did a plain overlayer beneath which Si and Ge had changed places, though in r²SCAN+rVV10 two such exchanges together lowered the bare face's mean reaction energies with H, F, Cl and Br by 1 to 14% (0.06 to 0.77 eV a cell). DFT calculated 6 of them and relaxed 5, with PET-MAD-S choosing the optimiser's steps. The lowest in this cell needn't be the real surface's form, nor one that it can reach.", "known_errors": "This kind's check against measurements passed for structures, and missed for energies and levels. In r²SCAN+rVV10, 25 bond lengths of adatoms on metals, Si and Ge were off by a mean 1.3% (0.03 Å), and the commonest site was right in all 30 layers, though for I on Ni(100) the lowest structure was a rebuilt one, and not the measured overlayer. It overbound H, O, Cl and I on metals by a mean 12% of the bond to the free atom (0.41 eV in 14 cases, against a mark of 8%), and by 28% in the four with a halogen. On those 14, rev-vdW-DF2 erred by 12% and RPBE by 5%. They take the lowest calculated coverage, which can be below the measured one. In r²SCAN+rVV10, eight changes of a work function, ionisation energy or electron affinity were off by a mean 38% (0.51 eV, against a mark of 25%), and 11 of 12 measured signs were right. The largest error was 87% (2.6 eV), for O on diamond, where the search found a rebuilt layer that the real surface needn't have. No binding energy was checked on a semiconductor. Against nine measured enthalpies of reactions among main-group gases, the bare electronic energies were off by a mean 2% (0.16 eV) in r²SCAN+rVV10, 8% in RPBE, 5% in rev-vdW-DF2 and 2% in HSE06. Against four of tungsten's fluorides, which also lack spin–orbit coupling, r²SCAN+rVV10 overbound by a mean 7% (0.9 eV). Removal energies haven't been checked against measurements, and aren't etch rates. They can jump by several eV between coverages, with how well the hole heals. Of about 1,600 whose remaining atoms another calculation also reached, a fifth were over 10% lower with the rest in its lowest known form. RPBE's removal energies can be far below the others'. In one test each on Si, TiN and HfO₂, relaxing the slabs in RPBE at its own volume raised them by 1, 5 and 19% (up to 0.65 eV), which closed under a fifth of that difference. A second search, twice as hard and from another seed, ended over 0.05 eV a cell above or below the first in 3 of 78 plain overlayers, and in 33 of 76 rebuilt layers. Those 33 differed by a median 3% of the mean reaction energy (0.04 eV), and four by over 10%. On the same structures and one k-point, VASP differed from our DFT code by a mean 0.7% in both 173 reaction energies (0.01 eV) and 100 removal energies (0.03 eV).", "lowest_structure_in_r²SCAN+rVV10": "The added atoms lie on the surface, and break none of its back bonds.", "reaction_energies_eV (negative is downhill)": [{"reaction": "H(surface) + HBr(g) → Br(surface) + H₂(g)", "mean_from_the_starting_surface": {"r²SCAN+rVV10": -0.93, "RPBE": -0.7, "rev-vdW-DF2": -0.92, "HSE06": -0.72}, "methods_on_its_sign": "they agree", "mean_from_1_to_2_in_the_cell": {"r²SCAN+rVV10": -0.93, "RPBE": -0.71, "rev-vdW-DF2": -0.93, "HSE06": -0.72}}, {"reaction": "H(surface) + 1/2 Br₂(g) → Br(surface) + 1/2 H₂(g)", "mean_from_the_starting_surface": {"r²SCAN+rVV10": -1.45, "RPBE": -1.18, "rev-vdW-DF2": -1.37, "HSE06": -1.27}, "methods_on_its_sign": "they agree"}], "taking_off_an_atom": {"about": "The energy to take one atom of the surface into the gas, alone or with ligands from within 5 Å. PET-MAD-S ranked up to 12 unlike atoms that have enough within that reach, mostly with only their own and the nearest others, and DFT relaxed what the easiest of those left behind. That had no further search, so each value is an upper bound on its reaction's energy in this cell. A lone atom was taken from a modified site. Bonds and moves are net changes, since a like atom can drop into the hole. Only these products were tried.", "from_this_surface": [{"leaves_as": "SiBr(g)", "its_unpaired_electrons_in_r²SCAN+rVV10": 1, "energy_eV": {"r²SCAN+rVV10": 6.12, "RPBE": 4.93, "rev-vdW-DF2": 5.54, "HSE06": 5.92}, "methods_on_the_sign": "they agree", "bonds_cut": {"Ge–Si": 2, "Si–Si": 1}, "its_ligands": "It had 1 of its 1 ligand already.", "atoms_tried": 5, "largest_move_of_the_rest_Å": 1.18}], "from_the_starting_surface": [{"leaves_as": "SiH(g)", "its_unpaired_electrons_in_r²SCAN+rVV10": 1, "energy_eV": {"r²SCAN+rVV10": 6.18, "RPBE": 5.19, "rev-vdW-DF2": 5.57, "HSE06": 5.98}, "methods_on_the_sign": "they agree", "bonds_cut": {"Ge–Si": 2, "Si–Si": 1, "Si–H": 1, "Ge–H": 1}, "net_bonds_gained_by_the_rest": {"Si–H": 1}, "its_ligands": "It had 1 of its 1 ligand, but by the net change it left 1 of those behind, and took 1 from other atoms.", "atoms_tried": 10, "largest_move_of_the_rest_Å": 1.93}, {"leaves_as": "GeH(g)", "its_unpaired_electrons_in_r²SCAN+rVV10": 1, "energy_eV": {"r²SCAN+rVV10": 5.93, "RPBE": 4.78, "rev-vdW-DF2": 5.34, "HSE06": 5.79}, "methods_on_the_sign": "they agree", "bonds_cut": {"Ge–Ge": 2, "Ge–Si": 1}, "its_ligands": "It had 1 of its 1 ligand already.", "atoms_tried": 10, "largest_move_of_the_rest_Å": 1.14, "with_the_rest_in_its_lowest_known_form": {"about": "Another calculation reached a lower structure of the remaining atoms, from another starting surface on the same held atoms. Getting there from this one may take several hops, which weren't calculated.", "energy_eV": {"r²SCAN+rVV10": 5.74, "RPBE": 4.57, "rev-vdW-DF2": 5.11, "HSE06": 5.59}}}]}, "the_modified_layer": {"about": "All in r²SCAN+rVV10, as means over each group. For the surface's own atoms, two numbers are the values before and after the modification. Bonds are judged by distance. A back bond joins two of the starting surface's atoms, other than H and terminal groups, and counts as broken once it's 25% longer or another atom has gone into it. ICOHP (more negative for a stronger covalent bond, and not a bond energy) and the bond order ICOBI come from our DFT code's own, still provisional projection, and compare only between bonds of the same elements. Bader's charges are left out where their basins are in doubt. Löwdin's depend on the projection, and show only trends.", "added_atoms": [{"atoms": "2 Br, bonded to 1 Si", "height_over_those_Å": 2.07, "Bader_charge_e": -0.7, "Löwdin_charge_e": -0.19, "Br–Si": {"length_Å": 2.25, "ICOHP_eV": -6.15, "ICOBI": 0.9}}], "lowest_and_highest_added_atom_over_the_starting_top_Å": [0.49, 0.54], "mean_distance_to_the_nearest_like_added_atom_Å": {"Br": 7.77}, "the_surface's_atoms": [{"atoms": "2 Si, bonded to 1 Br of the added atoms", "rise_Å": -0.05, "Bader_charge_e": [0.81, 0.66], "change_of_Löwdin_charge_e": 0.14, "back_bonds_an_atom": {"before": 3.0, "kept": 3.0}, "kept_back_bonds": {"to": "Ge, Si", "length_Å": [2.395, 2.395], "ICOHP_eV": [-5.31, -5.29], "ICOBI": [0.925, 0.892]}}], "broken_back_bonds_in_the_cell": 0}, "levels_eV": {"about": "The edges are the highest filled and lowest empty levels on the mesh, from the vacuum over the top face. The whole slab's are often states of its untreated back. They are a thin slab's, which may be surface states, and aren't the bulk's ionisation energy or electron affinity.", "edges": {"r²SCAN+rVV10": {"before": {"whole_slab": [-5.04, -3.58]}, "after": {"whole_slab": [-5.4, -3.98]}}, "HSE06": {"before": {"whole_slab": [-5.24, -3.4]}, "after": {"whole_slab": [-5.63, -3.82]}}}, "rise_of_the_vacuum_level_over_the_held_atoms'_potential": {"r²SCAN+rVV10": 0.36, "RPBE": 0.33, "rev-vdW-DF2": 0.33, "HSE06": 0.38}}, "other_structures": {"others_that_r²SCAN+rVV10_relaxed_to_within_0.01_to_0.2_eV_a_cell": 3, "some_with_other_sites_or_bonds (which needn't be the next lowest)": [{"r²SCAN+rVV10_energy_above_this_one_eV_a_cell": 0.05, "added_atoms": "1 Br bonded to 1 Ge; 1 Br bonded to 1 Si. Broken bonds of the surface's own: 0."}, {"r²SCAN+rVV10_energy_above_this_one_eV_a_cell": 0.84, "added_atoms": "2 Br bonded to 1 Si. Broken bonds of the surface's own: 1."}]}, "structure": {"about": "Relaxed in r²SCAN+rVV10, in Cartesian Å, and without its 53 deepest atoms.", "cell": [[11.067, 0.0, 0.0], [0.0, 11.067, 0.0], [0.0, 0.0, 30.0]], "added": ["Br 5.52 5.74 13.15", "Br 11.00 0.18 13.10"], "others": ["H 8.16 3.01 12.62", "H 2.64 8.56 12.58", "H 2.82 2.54 12.58", "H 8.37 8.17 12.55", "H 10.87 5.65 12.54", "H 5.35 0.04 12.51", "Ge 7.78 3.32 11.16", "Ge 3.26 2.18 11.16", "Si 10.53 6.05 11.14", "Ge 8.80 7.78 11.13", "Ge 2.27 8.87 11.13", "Si 4.99 0.46 11.12", "Si 6.07 5.07 11.07", "Si 0.51 10.59 11.03", "Ge 6.83 1.44 9.94", "Ge 4.21 4.07 9.93", "Ge 1.29 6.98 9.93", "Si 9.77 9.60 9.90", "Ge 9.63 4.24 9.86", "Si 4.08 9.78 9.84", "Si 7.00 6.85 9.83", "Si 1.47 1.30 9.81", "Si 5.54 8.31 8.64", "Ge 8.34 11.06 8.63", "Ge 2.72 5.49 8.61"]}, "run_times": ["r²SCAN+rVV10 relaxation of the starting surface in our DFT code, with other functionals' single points (80 atoms): 508 s on 16 vCPUs (AMD EPYC).", "r²SCAN+rVV10 relaxations of a gas in our DFT code, with other functionals' single points, 6 runs (2 atoms): 29 to 682 s each on 8 vCPUs (AMD EPYC).", "relaxations with the treatment undone, on the learned potential PET-MAD-S (1.6): 69 s on 16 vCPUs (AMD EPYC).", "r²SCAN+rVV10 relaxations of the surfaces that products leave behind, in our DFT code, with other functionals' single points, 3 runs (78 atoms): 1,415 to 5,549 s each on 16 vCPUs (AMD EPYC, Intel Xeon).", "HSE06 single points in our DFT code, from r²SCAN+rVV10's states, 2 runs (80 atoms): 74 to 94 s each on one H200.", "HSE06 single points in our DFT code, from r²SCAN+rVV10's states (78 atoms): 52 s on one H100.", "basin hopping on the learned potentials PET-MAD-XS and PET-MAD-S (1.6), 2 runs (80 atoms): 573 to 1,098 s each on 16 vCPUs (AMD EPYC, Intel Xeon).", "r²SCAN+rVV10 relaxations of a coverage's candidates in our DFT code, with other functionals' single points (80 atoms): 1,767 s on 16 vCPUs (Intel Xeon).", "relaxations with a learned potential, and not DFT (80 atoms): 1 s on one shared H100.", "a look for atoms to remove, on the learned potential PET-MAD-S (1.6): 58 s on 16 vCPUs (AMD EPYC 9755)."]}